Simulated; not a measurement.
{"formula": "MnPtZn2", "space_group": "I4/mmm", "property": "optical response and colour of a metal", "method": {"name": "r²SCAN", "program": "dft", "known_error": "In our tests on 21 metals, its reflectance near 633 nm missed the measured one by 4 percentage points in the median, but by 19 to 28 in copper, TiN and AuAl₂, and in an earlier test by 38 in VN."}, "notes": ["The spectrum is that of independent particles, without local fields or spin–orbit coupling. The free electrons' damping isn't calculated, but taken as 0.1 eV. The transitions between bands are smeared by 0.1 eV, and their lifetimes, which would smooth peaks and dips, are left out.", "A reflectance is a flat surface's at normal incidence, and the colour is that of its mirror reflection in daylight. They and ε are means over polarisations. The film is free-standing and has that mean ε, and the sunlight is AM1.5G. The sphere is far smaller than the wavelength, and a value for a range is a mean over photon energy.", "These are the figures of the magnetic order that is given, and can change much with that order. The plasma energy and colour can be far off if the moments are false. Its magnetic order, with its orbitals, has less symmetry than the structure, and so adds to any difference between polarisations. Domains, or warmth, would average that part out.", "The lowest plasmon is taken as the first energy at which ε₁ rises through zero with an ε₂ under 2, or under 5 if that zero is sharp. The strongest peak of energy loss can lie far higher. Over 8 eV ε₁ often grazes zero, so the plasmon can be many eV wide, and another zero could have counted. Its energy hasn't been tested against measurement.", "The remaining notes are on the crystal's structure and ground state.", "r²SCAN can give a metal moments that are too large, or that the real one lacks, and can choose the wrong order."], "caution": "The crystal's structure or ground state is in some doubt; see the notes after the results.", "structure": {"cell": {"a": 3.856, "c": 7.634}, "sites": [["Mn", "2a", 0, 0, 0], ["Pt", "2b", 0, 0, 0.5], ["Zn", "4d", 0, 0.5, 0.25]], "relaxed_in": "r²SCAN", "starting_structure": "a calculated one from the Open Quantum Materials Database"}, "values": {"unscreened_plasma_energy_of_free_electrons_eV": 4.73, "polarisation_of_plasmon_and_onset": "along c", "lowest_plasmon_eV": 13.48, "interband_onset_eV": null, "reflectance_percent": {"450 nm": 62, "550 nm": 59, "633 nm": 56, "650 nm": 56}, "permittivity_at_633_nm": {"ε1": 5.3, "ε2": 27}, "interband_ε2": {"0.5 eV": 35, "0.75 eV": 24, "1 eV": 18, "1.25 eV": 23, "1.5 eV": 29, "2 eV": 27, "3 eV": 13, "5 eV": 7.8}, "colour_CIELAB": {"L*": 81, "a*": -1, "b*": -3, "C*": 3}, "sunlight_absorbed_by_an_opaque_piece_percent": 41, "daylight_through_a_10_nm_film_percent": 15, "width_of_hyperbolic_range_eV": null, "absorption_of_a_small_sphere_in_water_um2_per_um3": {"400 to 700 nm": 13, "700 to 1350 nm": 4.9}, "mean_interband_ε2_from_800_to_2500_nm": 24}, "ground_state": {"method": "r²SCAN", "program": "dft", "energy_above_hull_meV_per_atom": 0, "magnetic_order": "antiferromagnetic"}, "notes_on_the_results": {"notes": ["The free electrons' plasma energy is 4.73 eV (4.6 across c and 4.9 along c). The plasmon is given for light polarised along c, where the crystal conducts best. That polarisation's ε₁ first rises through zero at 1.04 eV, but with an ε₂ of 18 that is too damped to count as a plasmon. The lowest zero that is sharp, or has little loss, is the plasmon at 13.48 eV.", "Up to 8 eV, the mean ε₂ of the transitions between bands has a local peak of 29 at 1.6 eV. For light polarised along c, the ε₂ of the transitions between bands is already over 1 at 0.3 eV, the lowest energy that is looked at, so no onset is given. A clear window, in which it stays under 1 just above the plasmon, is looked for only where the plasmon lies under 5 eV.", "At 633 nm, by axis, ε is 1.5 + 24i across c and 13 + 32i along c. Depending on the polarisation, the reflectance runs from 52 to 59%, a contrast of 7 points.", "The absorption of a small sphere of it in water has no strong, clear peak between 0.5 and 5 eV, but rises to 68 μm² per μm³ by 5 eV. The sphere's plasmon needs ε₁ near −3.5 and a small ε₂.", "From 3.68 eV to 4.52 eV, ε₁ is negative for one polarisation and positive for another, and that is the widest of several such stretches. But to count as hyperbolic it has to be larger in size than ε₂ in both, and no such range is 0.05 eV wide. Within that stretch it comes nearest at 4.00 eV, where ε is 0.78 + 8.7i across c and −2.7 + 9.3i along c.", "The order of its spins splits polarisations that the structure makes alike, so its contrast between polarisations and any hyperbolic range may owe something to that order, and aren't given as values.", "The remaining notes are on the crystal's structure and ground state.", "In its magnetic order, a distortion strains the crystal by up to 1.8%, which is averaged out in the structure that is given."]}, "run_times": {"this_property": ["r²SCAN single point with independent-particle optics (8 atoms, 882 k-points, 114 bands, k·p interpolation between the k-points, spin-polarised): 2.0 min on 16 vCPUs (AMD EPYC)."]}}